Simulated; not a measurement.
{"formula": "ScHfSnC", "space_group": "P-3m1", "property": "plasma frequency and Fermi velocity", "method": {"name": "r²SCAN", "program": "The DFT code and BoltzTraP2 26.3.1", "known_error": "In our tests on 28 metals, its plasma frequencies missed the measured ones by 13% in the median and were mostly too high, most of all in the magnets Fe and FeSn, at 1.7 and 2.6 times the measured."}, "notes": ["BoltzTraP2 interpolated the bands from 423 irreducible k-points. The sums over the Fermi surface are at 300 K, without spin–orbit coupling. The plasma frequency is Drude's, unscreened. All electrons are taken to have one mean free path λ, which isn't calculated. Correlations that make electrons heavier are left out."], "values": {"plasma_frequency_eV": 4.11, "rms_fermi_velocity_1e5_m_per_s": 5.23, "resistivity_times_mean_free_path_1e-16_ohm_m2": 18.3, "lowest_plasma_frequency_eV": 1.8, "highest_plasma_frequency_eV": 4.87, "resistivity_times_mean_free_path_along_best_axis_1e-16_ohm_m2": 13.5, "resistivity_times_mean_free_path_along_worst_axis_1e-16_ohm_m2": 61.9}, "structure": {"cell": {"a": 3.358, "c": 14.546}, "sites": [["Sc", "2d", "1/3", "2/3", 0.0827], ["Hf", "2d", "1/3", "2/3", 0.4163], ["Sn", "2d", "1/3", "2/3", 0.7472], ["C", "1a", 0, 0, 0], ["C", "1b", 0, 0, 0.5]], "relaxed_in": "r²SCAN", "starting_structure": "a calculated one from the Open Quantum Materials Database"}, "ground_state": {"method": "r²SCAN", "program": "dft", "energy_above_hull_meV_per_atom": 75, "magnetic_order": "none"}, "notes_on_the_results": {"notes": ["The plasma frequency is 4.87 eV in the ab plane and 1.80 along c, with a root mean square of 4.11. On their own k-mesh, these sums have 0.42 states per eV and atom at the Fermi level.", "The resistivity times λ is 13.5 × 10⁻¹⁶ Ω m² in the ab plane and 61.9 along c, with a harmonic mean of 18.3."]}, "run_times": {"this_property": ["r²SCAN single point with band energies (8 atoms, 432 k-points, bands at 88 k-points): 27 s on 4 vCPUs (Intel Xeon).", "r²SCAN single point with band energies, 4 runs (8 atoms, 432 k-points): from 8 s (bands at 182 k-points) to 21 s (bands at 320 k-points) on 16 vCPUs (Intel Xeon), summing to 61 s.", "BoltzTraP2, band interpolation and Boltzmann transport, 3 runs (8 atoms, 6 bands): from 5 s (182 irreducible k-points) to 7 s (423 irreducible k-points) on 4 vCPUs (AMD EPYC), summing to 18 s.", "Together these used 19 vCPU-minutes."]}}